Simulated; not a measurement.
{"formula": "TlMn(CO3)2", "space_group": "P-1", "property": "band gap", "method": {"name": "HSE06, without phonons or spin–orbit coupling, but for the values that name the coupling", "program": "dft", "known_error": "In our tests on 44 magnetic insulators of 3d metals, HSE06 missed the measured gap, mostly an edge of absorption, by 0.7 eV on average, and was usually too wide."}, "notes": ["Whether the gap is direct is judged in the zone of the magnetic cell, which is twice as large as the crystal's primitive cell and folds its bands.", "Excitations within a partly filled d shell can absorb light far below this gap.", "That is with the moments along c, and is only an estimate, since a magnet's band edges may be other states in the two methods.", "The remaining notes are on the crystal's structure and ground state.", "r²SCAN+U can choose the wrong magnetic order, or give one to a crystal that really has none."], "values": {"band_gap_eV": 2.69, "gap_type": "direct", "least_direct_gap_eV": 2.69, "band_gap_with_spin_orbit_eV": 2.69, "sizes_of_the_largest_moments_within_atomic_spheres_μB": {"Mn": 3.4}}, "structure": {"cell": {"a": 4.693, "b": 4.89, "c": 6.915, "alpha": 91.93, "beta": 107.8, "gamma": 118.15}, "sites": [["Tl", "1a", 0, 0, 0], ["Mn", "1g", 0, 0.5, 0.5], ["C", "2i", 0.451, 0.2393, 0.6756], ["O", "2i", 0.2051, 0.2912, 0.6792], ["O", "2i", 0.2677, 0.5231, 0.3297], ["O", "2i", 0.4211, 0.9726, 0.6941]], "relaxed_in": "r²SCAN+U (U = 1.7 eV on Mn)", "starting_structure": "a guess, made by putting other elements into another crystal's structure, and relaxing or resizing it with learned potentials"}, "ground_state": {"method": "r²SCAN+U", "program": "dft", "energy_above_hull_meV_per_atom": 0, "band_gap_eV": 1.42, "band_gap_with_spin_orbit_eV": 1.42, "magnetic_order": "antiferromagnetic"}, "notes_on_the_results": {"notes": ["Spin–orbit coupling doesn't change the gap in r²SCAN+U on this structure, and so is taken not to change HSE06's."]}, "run_times": {"this_property": ["HSE06 single point with band energies (20 atoms, 30 k-points, bands at 7 k-points, spin-polarised): 54 s on 16 vCPUs (Intel Xeon)."]}}